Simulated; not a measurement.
{"formula": "Na3ZrV2S6", "space_group": "C2/m", "property": "refractive index and optical absorption", "method": {"name": "r²SCAN by independent particles, moved to HSE06's gap, without excitons, local fields, phonons or spin–orbit coupling", "program": "dft", "known_error": "We have no test on magnets, and in our tests on 54 other crystals with direct gaps over 1.2 eV, it missed the refractive index measured below the gap by 3% on average."}, "notes": ["HSE06 can open a false gap in a magnetic chalcogenide, pnictide or intermetallic compound of V, Cr, Fe, Co or Ni that is really a metal, or make a real gap far too wide: in one of our tests three times the measured one.", "The onsets share the error of HSE06's gap. In our tests on 44 magnetic insulators of 3d metals, HSE06 missed the measured gap, mostly an edge of absorption, by 0.7 eV on average, and was usually too wide.", "The remaining notes are on the crystal's structure and ground state.", "r²SCAN can choose the wrong magnetic order, or give one to a crystal that really has none."], "caution": "Some of these results are doubtful; see the notes after them.", "structure": {"cell": {"a": 6.251, "b": 10.97, "c": 6.938, "beta": 107.66}, "sites": [["Na", "2a", 0, 0, 0], ["Na", "4g", 0, 0.3361, 0], ["Zr", "2d", 0, 0.5, 0.5], ["V", "4h", 0, 0.1722, 0.5], ["S", "4i", 0.2277, 0, 0.7099], ["S", "8j", 0.2436, 0.3305, 0.7158]], "relaxed_in": "r²SCAN", "starting_structure": "a calculated one from the Alexandria database"}, "values": {"refractive_index_at_long_wavelengths": 2.72, "electronic_permittivity": 7.51, "refractive_index_at_589_nm": 2.63, "refractive_index_at_589_nm_by_polarisation": {"at 29° from a": 2.38, "nearly perpendicular to the ab plane": 2.48, "at 30° from b": 3.03}, "birefringence_at_long_wavelengths": 0.828, "birefringence_at_589_nm": 0.651, "abbe_number": null, "onset_of_direct_absorption_at_1_per_μm_eV": 1.27, "onset_above_band_gap_eV": 0.02, "onset_of_direct_absorption_at_10_per_μm_eV": 1.39, "direct_absorption_at_589_nm_per_μm": 0, "efficiency_of_an_ideal_solar_cell_0.5_μm_thick_by_direct_absorption_percent": 26.1}, "ground_state": {"method": "r²SCAN", "program": "dft", "energy_above_hull_meV_per_atom": 0, "magnetic_order": "antiferromagnetic"}, "notes_on_the_results": {"notes": ["Every transition is moved up by 0.79 eV, which makes the least direct gap 1.27 eV, as in HSE06. That is also its band gap, to within 0.02 eV. The spectrum's run in the DFT code moved the transitions up by 0.60 eV, and our own script moved them from there to HSE06's direct gap, keeping their dipoles and finding the change in ε₁ by the Kramers–Kronig relation.", "The transition across r²SCAN's least direct gap is weak: its Kane energy 2|p|²/m is 0.03 eV, as a mean over polarisations. The first transition at that point whose mean Kane energy is 1 eV or more lies 2.93 eV higher.", "Some polarisation reaches 1 per μm at 1.27 eV, but from 1.90 to 2.20 eV none does, and only at 2.28 eV do they all. The first polarisation lies at 33° from b and the last at 31° from c, 86° apart. In between, the strongest absorption falls back to 0.00 per μm, at 2.05 eV.", "Up to 8 eV, the mean ε₂, smoothed by 0.1 eV, has 5 peaks, of which the lowest in energy and the most prominent are 7.0 at 1.5 eV, 6.0 at 2.8 eV, 6.0 at 4.5 eV and 7.8 at 5.6 eV.", "The mean index rises by 0.9655 from 656 to 486 nm, for an Abbe number of 1.7, which doesn't count, since the crystal absorbs at or near those wavelengths.", "The mean indices, the absorption, its onsets and the efficiency are from n and k averaged over the three principal polarisations, whose permittivities are the eigenvalues of the complex tensor. The electronic permittivity is the mean of those eigenvalues in the static limit, and so needn't be the mean index squared.", "Sunlight (AM1.5G) offers 37.3 mA/cm² above the band gap of 1.26 eV, of which a film 500 nm thick on a mirror, with no reflection at its front, absorbs 29.7. With only the radiative loss of a perfect absorber with that gap, a film's efficiency would be 26.1%. That is as uncertain as the absorption near the edge.", "The shift exceeds the gap that it corrects, so the strength of the absorption near the edge is uncertain. Where that absorption is strong, the index is uncertain too, even at long wavelengths. In a magnet one shift for all transitions is crude, and those within an ion's own shell, which colour many such crystals, are missing. Its magnetic order, with its orbitals, has less symmetry than the given structure, and so adds to any difference between polarisations. Domains, or warmth, would average that part out.", "The HSE06 gap to which the spectrum is moved is itself unsure. Another state of the electrons lies only 0.5 meV per atom above the one that is taken, and has a gap of about 1.1 eV, so the shift hangs on a very small difference in energy.", "The remaining notes are on the crystal's structure and ground state.", "In its magnetic order, a distortion strains the crystal by up to 0.8% and shifts atoms by up to 0.08 Å, which is averaged out in the structure that is given.", "Without a U, the gap in r²SCAN of a compound with moments on an open d shell can be several times too narrow."]}, "run_times": {"this_property": ["HSE06 single point with band energies (24 atoms, 18 k-points, bands at 6 k-points, spin-polarised): 1.7 min on 16 vCPUs (Intel Xeon).", "PBEsol+U single point (24 atoms, 8 k-points, spin-polarised): 48 s on 4 vCPUs (Intel Xeon).", "PBEsol+U single point (24 atoms, 8 k-points, spin-polarised): 18 s on 16 vCPUs (Intel Xeon).", "PBEsol+U search for the lowest filling of the orbitals (24 atoms, 8 k-points, spin-polarised, light settings): 5.2 min on 4 vCPUs (Intel Xeon).", "HSE06 single point with band energies (24 atoms, 18 k-points, bands at 6 k-points, spin-polarised): 27 min on 16 vCPUs (Intel Xeon).", "r²SCAN single point with independent-particle optics (24 atoms, 96 k-points, 220 bands, k·p interpolation between the k-points, spin-polarised): 5.2 min on 16 vCPUs (Intel Xeon).", "r²SCAN single point with independent-particle optics (24 atoms, 96 k-points, 1 k-point for the optics, 59 empty bands, spin-polarised): 2.6 min on 16 vCPUs (Intel Xeon).", "Together these used 10 vCPU-hours.", "Of these, the runs added for an absorption spectrum (methods run: r²SCAN) used 2.1 vCPU-hours.", "A calculation may also rest on runs that weren't added for it."]}}